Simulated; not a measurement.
{"property": "capture of carriers at a defect's level", "host": "monoclinic HfO₂", "formula": "HfO2", "space_group": "P2_1/c", "defect": "an interstitial C", "symbol": "C_i", "level": "(0/-1)", "method": "Every value is calculated by DFT, and not measured, in our plane-wave PAW DFT code. Each is under its method's name: the screened hybrid HSE06; DD-r²SCAN, which is r²SCAN with a share of 1/ε∞ = 0.22 of unscreened exact exchange; the middle-range hybrid HISS; or plain r²SCAN, whose gap is too narrow. The cell has 144 sites, on r²SCAN's lattice, with one mean-value k-point and smooth cutoffs centred on 510 eV (HSE06 and HISS) and 540 eV (DD-r²SCAN and r²SCAN). Each charge's start came from a search of many sites, shapes and spins in r²SCAN and HSE06. HSE06 relaxed those starts. To find two states that a downhill path joins, one charge's structure is then given the other charge and relaxed. Each method relaxed both states at those spins, and followed each along the line through the minima, with closed shells kept unpolarised. Lower electronic states were searched for at both minima's structures, and not at the other points. The points take a looser SCF tolerance than the default, which moved a test's energy by under 0.2 meV. Where the carrier leaves its orbital on the defect, the difference of the two curves is extended as a straight line. Levels have Kumagai and Oba's correction (Phys. Rev. B 89, 195205), and count from that method's own band edges. The ions beyond the cell are added, as a second vibration that a point charge displaces, to the relaxation energies, Huang–Rhys factors, light, barriers and cross-sections. Cross-sections follow Alkauskas, Yan and Van de Walle (Phys. Rev. B 90, 075202), on each method's anharmonic curves. All take HSE06's electron–phonon coupling with the bands within 26 meV of the edge, uncorrected for the cell's charge, and a point charge's Sommerfeld factor at HSE06's harmonic mean mass. That analysis is by our own code. There is no spin–orbit coupling, dispersion term, vibrational entropy or narrowing of the gap by vibrations.", "lab_check": {"result": "This kind missed most of the marks that were set before it was compared with measurements. Only its levels passed. The figures are HSE06's, mostly for Si, Ge and GaN, and no gate oxide or silicon nitride was checked.", "levels": "Passed in HSE06 and DD-r²SCAN, and missed in the other two. 55 of 57 were found, and missed by 0.13 eV on average (10% of the gap), and by up to 0.67. DD-r²SCAN's missed by 0.13, HISS's by 0.18 and r²SCAN's by 0.28. Differences within a host missed by 0.14 eV, which is 90% of their mean size, though those over 0.2 eV had the right sign in 93% of pairs. The only three in oxides (Ga₂O₃ and ZnO) were all about 0.4 eV too shallow (34 to 71% of their depth). HSE06's gaps of GaN and AlN are 8% too narrow, and the other hybrids' 5 to 16% too wide. Oxides' gaps may be further off.", "relaxation_energies": "Missed. 20 were too large by 0.17 eV on average (53% of the measured mean), as an offset and not a factor, and the other hybrids' were larger still. In GaN about 0.07 eV of that comes from how the measured ones are defined. Changes within a host were good to 28%, and those over 0.1 eV had the right sign in 96% of pairs. Ten phonon energies were 37% too low, largely as they leave out the ions beyond the cell.", "light": "Missed. All 16 energies were too low, by 0.45 eV on average (17%; DD-r²SCAN's missed by 12% and HISS's by 11%) and by up to 1.3 in ZnO, though changes over 0.2 eV within a host all had the right sign. Ten widths in GaN were within 11% on average, but their order was unreliable.", "cross_sections": "Missed badly. 30 of 44 got a value. The 16 that release under three times their relaxation energy were off by a median factor of 10, and by up to 10⁵. The other 14 were off by a median factor of about 6,000, and by up to 10¹⁰ or more, nearly all too low, as were all 7 at attractive centres.", "barriers": "Missed. The cross-sections' own had a value for only 11, which missed by 0.02 eV on average, or as much as their size. Of the 16 classical barriers on the curves, 8 were under 0.1 eV, and the rest were 0.12 to 2.3 eV. So a high barrier or a small cross-section here doesn't show that the real capture is slow."}, "known_error": "A random sample, of 69 levels of 25 defects, was repeated in HSE06 in a cell about twice as large, at one k-point. In gaps over 2 eV the levels moved by 0.3% of the gap on average, the relaxation energies by 1.5% of their mean and the barriers by 5% of theirs. In narrower gaps those were 1.3%, 7% and 27%, the last mostly in a few cases. Cross-sections typically moved under twofold, but at worst by over 10⁵ (in Ge). By the later, fuller set of those repeats, about one in nine distances between the minima, and one in seven Huang–Rhys factors, moved by 10% or more. Searching 26 crossings in all coordinates changed their barriers by about 20% of their mean, and lowered 5 by over 0.1 eV. In a small cell, VASP's HSE06 repeated 172 sums of the two relaxation energies to 0.3% of their mean in the wider gaps, and to 0.5% in the narrower. In one more it ended in another electronic state, and was 55% higher. A barrier that rests on an extended curve is rough. Searching 47 defects again, with three times the random moves, found a state that was over 0.1 eV lower at 5 of their 154 stable charges (3%), all in oxides.", "definitions": "Q is the mass-weighted distance along the straight line from the higher charge's minimum (x = 0) to the lower's (x = 1). A charge's relaxation energy is its energy at the other's structure above its own minimum. Its phonon energy is from the cell's curvature along Q about that minimum, and its Huang–Rhys factor counts the phonons in its relaxation. A barrier on the curves is the least classical energy at which the two states meet, with the carrier at its band's edge. Tunnelling or a crossing off the line can make a real activation energy far lower, and a repulsive centre's field adds to it. Marcus's is (released − λ)²/4λ, for the mean relaxation energy λ, where the two are within twofold. A capture is inverted if it releases more than the final charge's relaxation energy. Light's energies are vertical ones, between the level and that band's edge. They're given where they lie in the gap and both charges keep the carrier on the defect, and don't show that it glows. A width is at half height, for a Gaussian. It takes one vibration along the line for all those in the cell, and so is narrower than they would give wherever soft and stiff ones both take part. A cross-section is for direct capture by many phonons alone, into one final structure, and is the coefficient over √(3kT/m), with the density-of-states mass. It leaves out capture through excited or hydrogen-like states, other vibrations, Auger capture and light, so a real one can be far larger. The carrier is taken to be in its band, though many oxides trap holes by themselves. A host's atom between the sites, with an empty site beside it, has sometimes just swung aside by about 1 Å, with its bonds whole. A small v is a vacancy.", "notes_with_values_in_HSE06_unless_they_name_another_method": ["In this host HSE06 traps a hole with no defect, about 0.11 eV from its band's edge. So a defect binds one only by as much as its level is deeper than that.", "Some of these results are doubtful; see the notes after them."], "band_gap_eV": {"HSE06": 5.72, "DD-r²SCAN": 6.58, "HISS": 6.58, "r²SCAN": 4.59}, "level_above_valence_band_eV": {"HSE06": 3.75, "DD-r²SCAN": 4.13, "HISS": 4.35, "r²SCAN": 2.94}, "distance_between_the_minima_u½Å": {"HSE06": 3.32, "DD-r²SCAN": 3.16, "HISS": 3.14, "r²SCAN": 3.32}, "longest_move_of_an_atom_Å": {"HSE06": 0.42, "DD-r²SCAN": 0.37, "HISS": 0.37, "r²SCAN": 0.42}, "part_of_each_relaxation_energy_from_ions_beyond_the_cell_eV": 0.28, "states": [{"charge": 0, "net_spin_μB": 0, "structure_in_HSE06": "One C lies between the sites, with 1 O at 1.32 Å and 3 Hf at 2.27 to 2.60 Å.", "relaxation_energy_eV": {"HSE06": 1.53, "DD-r²SCAN": 1.56, "HISS": 1.63, "r²SCAN": 1.42}, "phonon_energy_meV": {"HSE06": 30, "DD-r²SCAN": 32, "HISS": 33, "r²SCAN": 29}, "Huang_Rhys_factor": {"HSE06": 46.0, "DD-r²SCAN": 44.0, "HISS": 45.0, "r²SCAN": 43.0}}, {"charge": -1, "net_spin_μB": 1, "structure_in_HSE06": "One C lies 0.83 Å from a 3-fold site of O, with 1 O at 1.42 Å and 3 Hf at 2.17 to 2.52 Å.", "relaxation_energy_eV": {"HSE06": 1.49, "DD-r²SCAN": 1.5, "HISS": 1.53, "r²SCAN": 1.4}, "phonon_energy_meV": {"HSE06": 34, "DD-r²SCAN": 35, "HISS": 35, "r²SCAN": 33}, "Huang_Rhys_factor": {"HSE06": 39.0, "DD-r²SCAN": 39.0, "HISS": 39.0, "r²SCAN": 38.0}}], "electron_capture": {"reaction": "C_i(0) + e⁻ → C_i(-1)", "centre": "neutral", "energy_released_eV": {"HSE06": 1.97, "DD-r²SCAN": 2.45, "HISS": 2.22, "r²SCAN": 1.65}, "barrier_rests_on_an_extended_curve_in": "r²SCAN", "barrier_on_the_curves_eV": {"HSE06": 0.05, "r²SCAN": 0.01}, "Marcus's_barrier_eV": {"HSE06": 0.03, "DD-r²SCAN": 0.14, "HISS": 0.07, "r²SCAN": 0.01}, "emitted_light_eV": {"HSE06": 0.48, "DD-r²SCAN": 0.94, "HISS": 0.69, "r²SCAN": 0.25}, "its_width_at_0_K_eV": {"DD-r²SCAN": 0.56}, "absorbed_light_that_frees_the_carrier_eV": {"HSE06": 3.5, "DD-r²SCAN": 4.01, "HISS": 3.85, "r²SCAN": 3.07}, "doubts_on_the_cross_section": "With the coupling at C_i(0) instead, HSE06 gives 2e-16 cm².", "direct_multiphonon_cross_section_at_300_K_cm²": {"HSE06": 3.5e-15, "DD-r²SCAN": 1.1e-16, "HISS": 8.6e-16, "r²SCAN": 8.7e-15}, "its_range_among_the_hybrids_in_decades": 1.5, "in_HSE06": {"coupling_eV_per_u½Å": 0.021, "coupling_taken_at": "C_i(-1)", "Sommerfeld_factor_at_300_K": 1.0, "coefficient_at_300_K_cm³_per_s": 3.3e-08, "cross_section_cm²": {"150 K": 3.4e-15, "450 K": 3.6e-15}, "its_activation_energy_near_300_K_eV": 0.0}}, "hole_capture": {"reaction": "C_i(-1) + h⁺ → C_i(0)", "centre": "attractive", "energy_released_eV": {"HSE06": 3.75, "DD-r²SCAN": 4.13, "HISS": 4.35, "r²SCAN": 2.94}, "barrier_rests_on_an_extended_curve_in": "HSE06 and HISS", "Marcus's_barrier_eV": {"HSE06": 0.83, "DD-r²SCAN": 1.1, "HISS": 1.22, "r²SCAN": 0.41}, "emitted_light_eV": {"HSE06": 2.22, "DD-r²SCAN": 2.57, "HISS": 2.72, "r²SCAN": 1.51}, "its_width_at_0_K_eV": {"HSE06": 0.58, "DD-r²SCAN": 0.6, "HISS": 0.62, "r²SCAN": 0.55}, "absorbed_light_that_frees_the_carrier_eV": {"HSE06": 5.24, "DD-r²SCAN": 5.64, "HISS": 5.88, "r²SCAN": 4.34}, "doubts_on_the_cross_section": "With the coupling at C_i(-1) instead, HSE06 gives 7.6e-24 cm². An attractive centre often captures much faster through its hydrogen-like states.", "direct_multiphonon_cross_section_at_300_K_cm²": {"HSE06": 2.2e-22, "DD-r²SCAN": 1.1e-24, "HISS": "under 1e-24", "r²SCAN": 5.3e-18}, "in_HSE06": {"coupling_eV_per_u½Å": 0.044, "coupling_taken_at": "C_i(0)", "Sommerfeld_factor_at_300_K": 15.0, "coefficient_at_300_K_cm³_per_s": 1.5e-15, "cross_section_cm²": {"150 K": 1.6e-23, "450 K": 4e-21}, "its_activation_energy_near_300_K_eV": 0.16}}, "agreement_between_methods": {"the_level_lies": {"in the gap's upper half": "HSE06, DD-r²SCAN, HISS and r²SCAN"}, "the_lower_barrier_on_the_curves_is": {"the electron's": "HSE06, DD-r²SCAN, HISS and r²SCAN"}, "the_electron's_capture_is": {"inverted": "HSE06, DD-r²SCAN, HISS and r²SCAN"}, "the_hole's_capture_is": {"inverted": "HSE06, DD-r²SCAN, HISS and r²SCAN"}, "range_of_λ_among_the_hybrids_as_percent_of_its_mean": 4}, "atoms_in_HSE06": {"orbital_that_takes_the_carrier": "By Löwdin's projections at x = 0.5 and one k-point, which can make like atoms differ, it has 54% on C1 (mostly p), 13% on O1 (mostly p), 6% on Hf4 (mostly d) and 5% on Hf1 (mostly d), and 1% on the half of the atoms that is furthest from the defect.", "bonds_and_near_distances_that_change_most_Å_from_0_to_-1": ["Hf4–C1 3.031 → 2.517", "Hf3–C1 2.603 → 2.932", "O4–Hf5 2.317 → 2.175", "Hf4–O1 2.394 → 2.284", "O1–C1 1.324 → 1.423", "Hf1–C1 2.266 → 2.170"], "columns": "atom | place at x = 0, in Å from the defect's middle | move to x = 1, in Å | moments at x = 0 and 1, in μB | Bader charges likewise", "nearest_atoms": ["C1 | 0.00 0.00 0.00 | -0.10 -0.05 -0.41 | 0.00 0.47 | 0.01 -0.54", "O1 | 0.48 0.70 -1.02 | 0.06 0.23 -0.20 | 0.00 0.15 | -1.29 -1.23", "Hf1 | 2.05 -0.71 -0.66 | -0.09 0.04 -0.01 | 0.00 0.06 | 2.67 2.64", "O2 | -0.21 1.46 1.73 | -0.03 0.01 0.04 | 0.00 0.04 | -1.31 -1.35", "Hf2 | -1.02 2.03 -0.18 | 0.06 -0.04 -0.01 | 0.00 0.02 | 2.67 2.65", "Hf3 | -1.29 -0.22 2.25 | 0.00 0.02 0.02 | 0.00 0.02 | 2.77 2.77", "O3 | 0.98 -2.44 -0.10 | 0.01 -0.01 0.03 | 0.00 0.00 | -1.35 -1.35", "O4 | -1.48 -1.74 -1.67 | -0.10 -0.11 -0.06 | 0.00 0.04 | -1.41 -1.40", "Hf4 | -0.51 -0.25 -2.98 | 0.03 0.02 0.09 | 0.00 0.10 | 2.76 2.73", "Hf5 | -2.70 -2.83 -3.32 | 0.01 0.00 0.00 | 0.00 0.01 | 2.77 2.77"]}, "curves_in_HSE06": {"columns": "x | Q in u½Å | the cell's energy in eV above its own minimum, of C_i(0) | of C_i(-1). Brackets mark a point that the curve leaves out, as one charge's electrons are changing their state there or before it, and a dash one that wasn't obtained.", "points": ["-1.56 | -5.17 | 2.620 | –", "-1.14 | -3.78 | 1.401 | –", "-0.74 | -2.44 | 0.591 | (2.665)", "-0.34 | -1.14 | 0.132 | 1.990", "0.00 | 0.00 | 0.000 | 1.207", "0.25 | 0.83 | 0.074 | 0.722", "0.50 | 1.66 | 0.300 | 0.340", "0.75 | 2.49 | 0.690 | 0.090", "1.00 | 3.32 | 1.249 | 0.000", "1.32 | 4.36 | 2.206 | 0.164", "1.60 | 5.29 | 3.298 | 0.628", "1.87 | 6.18 | (4.599) | 1.440", "2.12 | 7.03 | (6.151) | 2.663"]}, "host_crystal": {"primitive_cell_Å": ["5.1136 0.0000 -0.0068", "0.0000 5.1816 0.0000", "-0.8647 0.0000 5.2237"], "supercell_matrix": [[-1, 2, -1], [1, 2, 1], [2, -1, -1]], "nearest_image_Å": 12.4, "means_over_directions_in_r²SCAN": {"optical_permittivity": 4.55, "static_permittivity": 17.6, "mean_longitudinal_optical_phonon_meV": 83}, "masses_of_one_band_and_valley_in_HSE06": {"electron": {"density_of_states": 1.6, "harmonic_mean": 1.3}, "hole": {"density_of_states": 3.1, "harmonic_mean": 2.7}}}, "notes_on_the_results": {"notes_with_values_in_HSE06_unless_they_name_another_method": ["This C_i(0) lies 0.16 eV above the lowest that was found at that charge, and so is metastable. The level between the two charges' lowest states is at 3.91 eV from the valence band's edge.", "At the other charge's structure C_i(0) has a lower electronic state than the one whose values are given: by 0.09 eV in DD-r²SCAN (net spin 0 μB) and 0.05 eV in HISS (net spin 0 μB).", "C_i(-1) is never the lowest charge (a negative U), by at least 0.23 eV: 0 and -2 are equal at 3.68 eV from the valence band's edge."]}, "run_times": ["HSE06 relaxation and search for lower electronic states in our DFT code, 4 runs (145 atoms): 28 to 39 s each on one H200.", "HSE06 in our DFT code: both charges' relaxations, the points of both curves, and the searches for lower electronic states (145 atoms): 275 s on one H200.", "HSE06 relaxation of the perfect supercell, and band edges in the primitive cell, in our DFT code (144 atoms): 19 s on one H200.", "HSE06 electron–phonon couplings with the band edges in our DFT code (145 atoms): 144 s on one H200.", "DD-r²SCAN in our DFT code: both charges' relaxations, the points of both curves, and the searches for lower electronic states (145 atoms): 314 s on one H200.", "DD-r²SCAN relaxation of the perfect supercell, and band edges in the primitive cell, in our DFT code (144 atoms): 17 s on one H200.", "HISS in our DFT code: both charges' relaxations, the points of both curves, and the searches for lower electronic states (145 atoms): 358 s on one H200.", "HISS relaxation of the perfect supercell, and band edges in the primitive cell, in our DFT code (144 atoms): 49 s on one H200.", "r²SCAN in our DFT code: both charges' relaxations, the points of both curves, and the searches for lower electronic states (145 atoms): 1,167 s on 32 vCPUs (Intel Xeon).", "r²SCAN relaxation of the perfect supercell, and band edges in the primitive cell, in our DFT code (144 atoms): 20 s on 32 vCPUs (AMD EPYC)."]}